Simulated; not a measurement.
{"formula": "La3BO3N2", "space_group": "Pnma", "property": "point defect", "of": {"defect": "O on N's site", "site": ["N", "4c", 0.2329, 0.25, 0.5319]}, "method": {"name": "DD-RSH-CAM supercell at one k-point, with the atoms held where r²SCAN left them after a search in PBEsol, and corrected for its size", "program": "VASP 6.6.1, with our DFT code for the band gap and the permittivities, and pydefect 0.10.1 for the correction"}, "notes": ["Only the nearest neighbours are listed, so longer bonds may be left out.", "The remaining notes are on the crystal's structure and ground state.", "The gap in r²SCAN is typically 20 to 30% too narrow, by our tests."], "caution": "Some of these results are doubtful; see the notes after them.", "structure": {"cell": {"a": 12.721, "b": 3.706, "c": 11.029}, "sites": [["La", "4c", 0.1146, 0.25, 0.1101], ["La", "4c", 0.1275, 0.25, 0.7253], ["La", "4c", 0.3844, 0.25, 0.9172], ["B", "4c", 0.2902, 0.25, 0.4181], ["O", "4c", 0.4032, 0.25, 0.4211], ["O", "4c", 0.4464, 0.25, 0.7102], ["O", "4c", 0.4668, 0.25, 0.1102], ["N", "4c", 0.2329, 0.25, 0.5319], ["N", "4c", 0.2384, 0.25, 0.3002]], "relaxed_in": "r²SCAN", "starting_structure": "a calculated one from the Materials Project"}, "values": {"host_band_gap_eV": 2.69, "stable_charges": [1, 0], "transition_levels": [{"charges": "+1/0", "above_valence_band_eV": 2.67, "below_conduction_band_eV": 0.01, "kind": "shallow donor"}]}, "ground_state": {"method": "r²SCAN", "program": "our DFT code", "energy_above_hull_meV_per_atom": 7, "magnetic_order": "none"}, "notes_on_the_results": {"notes": ["Charges from +1 to −1 were calculated, in a supercell of 108 atoms whose images lie 11.0 Å apart. There, at one mean-value k-point, away from Γ, VASP relaxed ten defect structures with PBEsol, and then, with r²SCAN, the best at each charge that the defect held. A relaxation stops, often at its first step in the second functional, once it is predicted to gain under 4 meV more in the first or 8 meV in the second, and that gain is counted. One that runs out of steps may have up to 50 meV left. The size correction (after Kumagai and Oba) uses a static permittivity of 23 to 28 by axis. Of two sites it is on the one that is lowest at a charge of +1, by 0.02 eV in PBEsol. Its other charges were started only there, and on another site its levels may differ.", "VASP then ran DD-RSH-CAM on two of the defect's structures and on the perfect cell, with the atoms held. Those are the states that were stable in r²SCAN or might become so, and the hybrid hasn't tested any other charge. The valence-band top is the perfect cell's highest level, moved by r²SCAN's step from its k-point to the true top, and the gap of 2.7 eV is DD-RSH-CAM's by our DFT code. DD-RSH-CAM's share of exact exchange falls from 100% at short range to 19% at long range, which is the inverse of the crystal's electronic permittivity, and is half way between at 0.3 Å.", "As the Fermi level rises through the gap, the defect's charge goes from +1 to 0. (+1/0) is shallow: no deeper state of its electron was found, and a hydrogen-like model with a calculated band mass of 0.65 free-electron masses binds it by roughly 0.015 eV. No negative state was found to be stable in the gap.", "Counting from the valence-band top, the study from r²SCAN's energies, in HSE06's gap of 2.1 eV, has (+1/0) shallow, about 0.015 eV from the conduction-band bottom by a hydrogen-like model.", "At a charge of +1, it has 1 B at 1.43 Å, where N had 1 B at 1.45 Å.", "In DD-RSH-CAM some of the charge is in a band at a charge of 0, so that state is left out.", "Much of the conduction-band bottom lies on La, whose 4f levels r²SCAN misplaces, so the defect's levels are less sure than usual. At a charge of −1 the extra electrons spread widely from each of the search's usual starting structures that settled in PBEsol, whose conduction band lies too low. So three distorted starting structures were relaxed again at a k-point where that band lies 0.65 eV higher. None gave a settled structure with those electrons localised in the gap. A DX centre isn't ruled out.", "These further numbers aren't settled. A state at a charge of 0 isn't counted, since some of the charge is in a band. If it is counted, then by DD-RSH-CAM's own states, at +1 and 0, (+1/0) lies 0.01 eV inside the conduction band. The energy of so spread an electron depends on the cell. At its one k-point, the perfect crystal's lowest empty level lies 0.38 eV above the conduction-band bottom, and the electron gains up to 0.29 eV by exchange with itself.", "A shallow level's depth isn't the hybrid's own, since the model takes its mass and permittivity from the study in r²SCAN. In our tests on nine oxides of Zn, Cd or main-group metals, DD-RSH-CAM's gap was always wider than the measured one, by 0.7 eV on average. So this gap may be too wide, and levels may lie nearer one edge or both than is given."], "on_the_method": {"known_error": "This sort of defect wasn't checked systematically, but donors' levels deeper than 0.1 eV were 0.4 eV from measured ones on average, and anion vacancies' 0.2 eV."}}, "run_times": {"this_property": ["Our DFT code, r²SCAN DFPT permittivity and Born charges with their ground state (36 atoms, 60 k-points, further k-points of its own for the field's response): 4.1 min on 16 vCPUs (AMD EPYC).", "Our DFT code, RPA@r²SCAN dielectric matrix at one q-point with its ground state (36 atoms, 3 k-points, 2,169 empty bands, 100 eV screening cutoff): 3.7 min on 16 vCPUs (Intel Xeon).", "Our DFT code, DD-RSH-CAM single point (36 atoms, 32 k-points): 3.7 min on 32 vCPUs (Intel Xeon).", "Our DFT code, r²SCAN single point (36 atoms, 20 k-points): 28 s on 4 vCPUs (AMD EPYC).", "Our DFT code, HSE06 single point (36 atoms, 32 k-points): 4.6 min on 32 vCPUs (AMD EPYC).", "Our DFT code, r²SCAN single point with band energies (36 atoms, 48 k-points, bands at 4 k-points): 15 s on 16 vCPUs (AMD EPYC).", "Our DFT code, r²SCAN DFPT Γ-point phonons, permittivity and Born charges with their ground state (36 atoms, 60 k-points, further k-points of its own for the field's response): 5.7 min on 16 vCPUs (AMD EPYC).", "pydefect, finite-size charge corrections, 10 runs: 1 to 6 s each on 4 vCPUs, summing to 36 s.", "Its runs, timed or not, include those on the perfect crystal, and the semilocal search for the defect's structures."]}}